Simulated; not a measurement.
{"formula": "Ag3Au12Zn", "space_group": "P4/mmm", "property": "electric field gradients and quadrupole couplings", "method": {"name": "r²SCAN", "program": "dft", "known_error": "These runs use's own PAW data, which differ from the ground state's."}, "notes": ["The gradients are for atoms at rest. Vzz is the tensor's principal value of largest size. A coupling is the size of eQVzz/h, for the isotope's tabulated quadrupole moment Q (Stone, IAEA, INDC(NDS)-0833, 2021). A site's number counts its element's sites in the structure's order.", "Spin–orbit coupling is left out, which can move the gradients at and beside Au. In our tests it moved some heavy elements' by next to nothing, and Bi's in Bi₂Se₃ by over half."], "caution": "Some of these results are doubtful; see the notes after them.", "structure": {"cell": {"a": 4.097, "c": 16.43}, "sites": [["Ag", "1a", 0, 0, 0], ["Ag", "2g", 0, 0, 0.2519], ["Au", "1c", 0.5, 0.5, 0], ["Au", "1d", 0.5, 0.5, 0.5], ["Au", "2h", 0.5, 0.5, 0.2528], ["Au", "4i", 0, 0.5, 0.1262], ["Au", "4i", 0, 0.5, 0.3796], ["Zn", "1b", 0, 0, 0.5]], "relaxed_in": "r²SCAN", "starting_structure": "a calculated one from the Alexandria database"}, "values": {"sites": {"Ag1": {"Vzz_1e21_V_per_m2": null}, "Ag2": {"Vzz_1e21_V_per_m2": null}, "Au1": {"Vzz_1e21_V_per_m2": -3.46, "asymmetry": 0.0, "Vzz_axis": "along c", "isotope": "197Au", "quadrupole_coupling_size_MHz": 45.7, "highest_NQR_line_MHz": 22.9}, "Au2": {"Vzz_1e21_V_per_m2": -9.64, "asymmetry": 0.0, "Vzz_axis": "along c", "isotope": "197Au", "quadrupole_coupling_size_MHz": 127, "highest_NQR_line_MHz": 63.7}, "Au3": {"Vzz_1e21_V_per_m2": -3.05, "asymmetry": 0.0, "Vzz_axis": "along c", "isotope": "197Au", "quadrupole_coupling_size_MHz": 40.4, "highest_NQR_line_MHz": 20.2}, "Au4": {"Vzz_1e21_V_per_m2": -4.0, "asymmetry": 0.02, "Vzz_axis": "at right angles to c", "isotope": "197Au", "quadrupole_coupling_size_MHz": 52.9, "highest_NQR_line_MHz": 26.5}, "Au5": {"Vzz_1e21_V_per_m2": -7.06, "asymmetry": 0.15, "Vzz_axis": "at right angles to c", "isotope": "197Au", "quadrupole_coupling_size_MHz": 93.3, "highest_NQR_line_MHz": 46.8}, "Zn": {"Vzz_1e21_V_per_m2": -0.44, "asymmetry": 0.0, "isotope": "67Zn", "quadrupole_coupling_size_MHz": 1.29, "highest_NQR_line_MHz": 0.388}}}, "ground_state": {"method": "r²SCAN", "program": "dft", "energy_above_hull_meV_per_atom": 6, "magnetic_order": "none"}, "notes_on_the_results": {"notes": ["In 10²¹ V/m², Vzz comes out as +0.28 (asymmetry 0.00) at Ag1 and +0.44 (asymmetry 0.00) at Ag2. That isn't given as a value, since it changes much with the k-points.", "At Au1, a coarser mesh of k-points changes the gradient by 16%.", "At Au2, a coarser mesh of k-points changes the gradient by 6%.", "At Au3, a coarser mesh of k-points changes the gradient by 21%.", "At Au4, a coarser mesh of k-points changes the gradient by 21%.", "By Löwdin's projections in the DFT code, Au2's d orbitals hold 9.77 electrons, and dxy + dx²−y² − (dxz + dyz)/2 − dz² is +0.01, with z along the axis of Vzz; Au4's d orbitals hold 9.78 electrons, and dxy + dx²−y² − (dxz + dyz)/2 − dz² is +0.01, with z along the axis of Vzz; Au5's d orbitals hold 9.78 electrons, and dxy + dx²−y² − (dxz + dyz)/2 − dz² is +0.01, with z along the axis of Vzz. These counts move charge from anions to cations, so they compare only between sites with like neighbours, and to about 0.03 electron. A positive imbalance makes Vzz more positive, but uneven p orbitals, which aren't counted, often outweigh it.", "The gradient at Au1, Au2, Au3, Au4 and Au5 is less sure than the known error says. Those of linear gold(I) were 11 to 38% too small, and those of square-planar gold(III) up to 1.9 mm/s off, most of all where the measured one is near zero.", "At Zn, a coarser mesh of k-points may change the gradient by up to a quarter, or by 0.04 × 10²¹ V/m² where it is small."]}, "run_times": {"this_property": ["r²SCAN single point with electric field gradients (16 atoms, 676 k-points): 2.1 min on 4 vCPUs (Intel Xeon).", "r²SCAN single point with electric field gradients on a coarser k-mesh as a check (16 atoms, 324 k-points): 91 s on 4 vCPUs (Intel Xeon).", "r²SCAN single point (16 atoms, 768 k-points): 36 s on 16 vCPUs (Intel Xeon).", "Together these used 24 vCPU-minutes."]}}